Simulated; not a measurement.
{"formula": "ZrCo2Al5", "space_group": "I4/mmm", "property": "Bader charges", "method": {"name": "r²SCAN, with Bader's analysis of the density", "program": "our DFT code", "known_error": "In our tests on over 100 crystals, our DFT code's and VASP's mean charges of an element differed by 0.01 e in the median, and by about 0.3 e at most, in perchlorates, where our DFT code's match a calculation with all the electrons."}, "notes": ["Sites are numbered by element in the order of the structure's list, and are given only where an element's atoms differ by 0.05 e or more.", "A Bader charge is not an oxidation state: in a salt it's usually smaller, and in an alloy it also counts how the atoms share the space.", "Our own script averages the atoms' charges, and gives any maximum of the density on a bond between two like atoms of a non-metal or metalloid to those atoms.", "Electrons between the atoms, as in an electride, count as an atom's unless the density has a maximum there.", "The remaining notes are on the crystal's structure and ground state.", "r²SCAN puts the magnetic metals Cr, Fe and Co too low in energy beside many of their compounds, so one that has been made can seem unstable, most of all where that element is among its competing phases."], "caution": "The crystal's structure or ground state is in some doubt; see the notes after the results.", "structure": {"cell": {"a": 3.959, "c": 14.611}, "sites": [["Zr", "2a", 0, 0, 0], ["Co", "4e", 0, 0, 0.2408], ["Al", "2b", 0, 0, 0.5], ["Al", "8g", 0, 0.5, 0.1509]], "relaxed_in": "r²SCAN", "starting_structure": "a calculated one, made by putting other elements into a structure from the Materials Project or the Crystallography Open Database and relaxing it with the learned potential PET-OMat"}, "values": {"mean_charges_e": {"Zr": 0.87, "Co": -2.66, "Al": 0.89}, "charges_of_unlike_sites_e": {"Al1": -0.43, "Al2": 1.22}, "mean_basin_volumes_Å3": {"Zr": 16.4, "Co": 21.1, "Al": 11.2}}, "ground_state": {"method": "r²SCAN", "program": "our DFT code", "energy_above_hull_meV_per_atom": 14, "magnetic_order": "ferromagnetic", "kind_of_order_is_decided_in_this_method": false}, "notes_on_the_results": {"notes": ["The remaining notes are on the crystal's structure and ground state.", "The magnetic order is undecided, since the lowest states are too close to rank with confidence. DFT often gives a metal weak moments that the real one lacks, so this one's may not be real."]}, "run_times": {"this_property": ["Our DFT code, r²SCAN single point with Bader charges (8 atoms, 784 k-points, spin-polarised): 46 s on 4 vCPUs (AMD EPYC)."]}}